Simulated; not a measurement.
{"formula": "Tl6SCl4", "space_group": "P4/mnc", "property": "refractive index and optical absorption", "method": {"name": "r²SCAN+rVV10 by independent particles, moved to HSE06's gap, without excitons, local fields, phonons or spin–orbit coupling", "program": "dft", "known_error": "In our tests on 54 crystals with direct gaps over 1.2 eV, it missed the refractive index measured below the gap by 3% on average, while Abbe numbers were about a quarter too high, and absorption near the edge was often only half the measured."}, "notes": ["If p, d or f levels of Tl form a band edge, spin–orbit coupling mixes them, which can brighten a weak or forbidden transition, though not one that parity forbids, and can shrink the spread between polarisations.", "The onsets share the error of HSE06's gap. In our tests on ten halides of Tl or Pb, HSE06 without spin–orbit coupling missed the measured gap by 0.3 eV on average, either way.", "In our tests on five halides of Tl or Pb, HSE06's gap with the coupling was 0.4 to 1.0 eV narrower than the measured one.", "The remaining notes are on the crystal's structure and ground state.", "Without spin–orbit coupling, the gap in r²SCAN+rVV10 of a halide of Tl or Pb is typically about 10% too narrow.", "With spin–orbit coupling a gap in r²SCAN+rVV10 is usually too narrow, so it needn't be nearer the real one than the gap without."], "caution": "Some of these results are doubtful; see the notes after them.", "values": {"refractive_index_at_long_wavelengths": 2.51, "electronic_permittivity": 6.3, "refractive_index_at_589_nm": 2.79, "refractive_index_at_589_nm_by_polarisation": {"across c": 2.68, "along c": 3.0}, "birefringence_at_long_wavelengths": 0.122, "birefringence_at_589_nm": 0.318, "abbe_number": null, "onset_of_direct_absorption_at_1_per_μm_eV": 2.32, "onset_above_band_gap_eV": 0.23, "onset_of_direct_absorption_at_10_per_μm_eV": 2.96, "direct_absorption_at_589_nm_per_μm": 0, "efficiency_of_an_ideal_solar_cell_0.5_μm_thick_by_direct_absorption_percent": 14.3}, "structure": {"cell": {"a": 8.311, "c": 9.167}, "sites": [["Tl", "4e", 0, 0, 0.3069], ["Tl", "8h", 0.1223, 0.328, 0], ["S", "2a", 0, 0, 0], ["Cl", "8g", 0.1635, 0.6635, 0.25]], "relaxed_in": "r²SCAN+rVV10", "starting_structure": "a calculated one from the Materials Project"}, "ground_state": {"method": "r²SCAN+rVV10", "program": "dft", "energy_above_hull_meV_per_atom": 0, "magnetic_order": "none"}, "notes_on_the_results": {"notes": ["Every transition is moved up by 0.32 eV, which makes the least direct gap 2.09 eV, as in HSE06. That is also its band gap.", "The transition across r²SCAN+rVV10's least direct gap, at Γ, is forbidden or nearly so: its Kane energy 2|p|²/m is under 0.01 eV. The first transition at that point whose mean Kane energy is 1 eV or more lies 0.20 eV higher.", "Some polarisation reaches 1 per μm at 2.28 eV, and at 2.79 eV all of them do, a spread of 0.52 eV. By axis, it is first reached at 2.79 eV across c and 2.28 eV along c.", "Up to 9 eV, the mean ε₂, smoothed, has peaks of 6.6 at 3.7 eV and 8.8 at 5.0 eV.", "The mean index rises by 0.2914 from 656 to 486 nm, for an Abbe number of 6.2, which doesn't count, since the crystal absorbs at or near those wavelengths.", "Sunlight (AM1.5G) offers 12.7 mA/cm² above the band gap of 2.09 eV, of which a film 500 nm thick on a mirror, with no reflection at its front, absorbs 8.7. With only the radiative loss of a perfect absorber with that gap, a film's efficiency would be 14.3%.", "Spin–orbit coupling, which is left out, narrows the least direct gap by 0.20 eV, and may move the onsets by as much."]}, "run_times": {"this_property": ["HSE06 single point with band energies (22 atoms, 3×3×3 k-mesh, bands at 2 k-points): 57 s on 16 vCPUs (AMD EPYC).", "r²SCAN+rVV10 single point with independent-particle optics, 2 runs (22 atoms, 36 k-points): 40 s (1 k-point for the optics, 41 empty bands) and 11 min (112 empty bands) on 4 vCPUs (AMD EPYC).", "Together these used 61 vCPU-minutes."]}}